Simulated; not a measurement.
{"formula": "ZrCd", "space_group": "P4/nmm", "property": "electric field gradients and quadrupole couplings", "method": {"name": "r²SCAN", "program": "dft", "known_error": "In our tests on 74 crystals, 83 quadrupole couplings of various elements lay typically 10% from the measured ones, and within 25% four times in five, though small ones can be far off."}, "notes": ["The gradients are for atoms at rest. Vzz is the tensor's principal value of largest size. A coupling is the size of eQVzz/h, for the isotope's tabulated quadrupole moment Q (Stone, IAEA, INDC(NDS)-0833, 2021).", "The remaining notes are on the crystal's structure and ground state.", "A real form can lie above another if it is made at high pressure or temperature. DFT can also misrank two forms, as r²SCAN puts rutile above anatase, and hcp Co above bcc."], "caution": "Some of these results are doubtful; see the notes after them.", "structure": {"origin_choice": 2, "cell": {"a": 3.141, "c": 8.846}, "sites": [["Zr", "2c", 0.25, 0.25, 0.1292], ["Cd", "2c", 0.25, 0.25, 0.617]], "relaxed_in": "r²SCAN", "starting_structure": "a calculated one from the Materials Project"}, "values": {"sites": {"Zr": {"Vzz_1e21_V_per_m2": 0.58, "asymmetry": 0.0, "Vzz_axis": "along c", "isotope": "91Zr", "quadrupole_coupling_size_MHz": 2.47, "highest_NQR_line_MHz": 0.742}, "Cd": {"Vzz_1e21_V_per_m2": -2.8, "asymmetry": 0.0}}}, "ground_state": {"method": "r²SCAN", "program": "dft", "energy_above_hull_meV_per_atom": 10, "magnetic_order": "none"}, "notes_on_the_results": {"notes": ["At Zr, a coarser mesh of k-points changes the gradient by 5%.", "At Cd, a coarser mesh of k-points may change the gradient by up to a quarter, or by 0.04 × 10²¹ V/m² where it is small.", "The remaining notes are on the crystal's structure and ground state.", "The crystal lies 10 meV per atom above another structure of this formula, one built by analogy with a form of ZrHg, in space group P4/mmm."]}, "run_times": {"this_property": ["r²SCAN single point with electric field gradients (4 atoms, 11,250 k-points): 14 s on 16 vCPUs (AMD EPYC).", "r²SCAN single point with electric field gradients (4 atoms, 4,732 k-points): 20 s on 4 vCPUs (AMD EPYC).", "Together these used 5.1 vCPU-minutes."]}}